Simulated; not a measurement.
{"formula": "Sc4AuSiC2", "space_group": "P-6m2", "property": "optical response and colour of a metal", "method": {"name": "r²SCAN", "program": "dft", "known_error": "In our tests on 21 metals, its reflectance near 633 nm missed the measured one by 4 percentage points in the median, but by 19 to 28 in copper, TiN and AuAl₂, and in an earlier test by 38 in VN."}, "notes": ["The spectrum is that of independent particles, without local fields or spin–orbit coupling. The free electrons' damping isn't calculated, but taken as 0.1 eV. The transitions between bands are smeared by 0.1 eV, and their lifetimes, which would smooth peaks and dips, are left out.", "A reflectance is a flat surface's at normal incidence, and the colour is that of its mirror reflection in daylight. They and ε are means over polarisations. The film is free-standing and has that mean ε, and the sunlight is AM1.5G. The sphere is far smaller than the wavelength, and a value for a range is a mean over photon energy. The dip is the lowest clear local minimum from 390 to 750 nm, and its place is only rough.", "The lowest plasmon is taken as the first energy at which ε₁ rises through zero with an ε₂ under 2, or under 5 if that zero is sharp. The strongest peak of energy loss can lie far higher. Over 8 eV ε₁ often grazes zero, so the plasmon can be many eV wide, and another zero could have counted. Its energy hasn't been tested against measurement."], "caution": "The crystal's structure or ground state is in some doubt; see the notes after the results.", "values": {"unscreened_plasma_energy_of_free_electrons_eV": 3.35, "least_unscreened_plasma_energy_over_polarisations_eV": 1.13, "polarisation_of_plasmon_and_onset": "across c", "lowest_plasmon_eV": 12.61, "interband_onset_eV": null, "reflectance_percent": {"450 nm": 57, "550 nm": 55, "633 nm": 55, "650 nm": 54}, "permittivity_at_633_nm": {"ε1": 7.3, "ε2": 28}, "dip_in_reflectance": {"wavelength_nm": 510, "reflectance_percent": 55}, "interband_ε2": {"0.5 eV": 40, "0.75 eV": 16, "1 eV": 7.4, "1.25 eV": 11, "1.5 eV": 20, "2 eV": 28, "3 eV": 9.8, "5 eV": 6.2}, "colour_CIELAB": {"L*": 80, "a*": 0, "b*": 1, "C*": 2}, "sunlight_absorbed_by_an_opaque_piece_percent": 48, "daylight_through_a_10_nm_film_percent": 22, "width_of_hyperbolic_range_eV": 0.28, "absorption_of_a_small_sphere_in_water_um2_per_um3": {"400 to 700 nm": 17, "700 to 1350 nm": 5.2}, "mean_interband_ε2_from_800_to_2500_nm": 16}, "structure": {"cell": {"a": 3.367, "c": 13.463}, "sites": [["Sc", "2g", 0, 0, 0.3426], ["Sc", "2h", "1/3", "2/3", 0.1616], ["Au", "1a", 0, 0, 0], ["Si", "1d", "1/3", "2/3", 0.5], ["C", "2i", "2/3", "1/3", 0.246]], "relaxed_in": "r²SCAN", "starting_structure": "a calculated one from the Open Quantum Materials Database"}, "ground_state": {"method": "r²SCAN", "program": "dft", "energy_above_hull_meV_per_atom": 72, "magnetic_order": "none", "kind_of_order_is_decided_in_this_method": false}, "notes_on_the_results": {"notes": ["The free electrons' plasma energy is 3.35 eV (4.0 across c and 1.1 along c). The plasmon is given for light polarised across c, where the crystal conducts best. That polarisation's ε₁ first rises through zero at 1.06 eV, but with an ε₂ of 8.8 that is too damped to count as a plasmon. The lowest zero that is sharp, or has little loss, is the plasmon at 12.61 eV.", "Up to 8 eV, the mean ε₂ of the transitions between bands has local peaks of 28 at 2.0 eV and 9.3 at 5.5 eV. For light polarised across c, the ε₂ of the transitions between bands is already over 1 at 0.3 eV, the lowest energy that is looked at, so no onset is given. A clear window, in which it stays under 1 just above the plasmon, is looked for only where the plasmon lies under 5 eV.", "At 633 nm, depending on the polarisation, it reflects 56% across c and 53% along c, a contrast of 3 points.", "Between 0.5 and 5 eV, a small sphere of it in water absorbs with its most prominent peak at 4.72 eV, where its cross-section for each volume is 59 μm² per μm³ and ε is −0.33 + 6.5i for the polarisation that absorbs most. The sphere's plasmon needs ε₁ near −3.5 and a small ε₂.", "From 0.66 eV to 0.94 eV the crystal is hyperbolic: ε₁ is negative for one polarisation and positive for another, and in both larger in size than ε₂. The loss matters least at 0.80 eV, where ε is −25 + 19i across c and 15 + 7.4i along c. Its lower end is set by the negative ε₁, and just beyond it ε is −41 + 42i across c. Its upper end is set by the negative ε₁, and just beyond it ε is −9.7 + 10i across c.", "The remaining notes are on the crystal's structure and ground state.", "The magnetic order is undecided, since the lowest states are too close to rank with confidence."]}, "run_times": {"this_property": ["r²SCAN single point with independent-particle optics (8 atoms, 676 k-points, 99 bands, k·p interpolation between the k-points): 79 s on 4 vCPUs (Intel Xeon)."]}}